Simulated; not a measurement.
{"formula": "ThPtIn", "space_group": "P-62m", "property": "electron–phonon coupling and superconductivity", "method": {"name": "Harmonic phonons and their coupling to the electrons by linear response in PBEsol, with spin–orbit coupling, and then the isotropic Eliashberg equations, with an assumed μ* of 0.13, the conventional value (arXiv:cond-mat/9604124), which we take at the phonons' root mean square energy", "program": "dft", "known_error": "In our tests on 11 heavy superconductors it gave 0.4 to 3.4 times the measured transition temperatures, and typically 0.8 times."}, "notes": ["The mesh of phonons stands for a supercell 12 Å wide. The electrons' smearing of 0.4 eV, with which the phonons were calculated, can hide a weak charge-density wave. For the sums over the Fermi surface, the phonons and their coupling were interpolated onto a much denser mesh.", "The anisotropic transition temperature is from equations that let the gap vary over the Fermi surface, and follow the density of states away from the Fermi level.", "A transition temperature of zero means that none was found down to 0.1 K.", "It's in PBEsol since we don't run r²SCAN's linear response with spin–orbit coupling."], "caution": "Some of these results are doubtful; see the notes after them.", "structure": {"cell": {"a": 7.6, "c": 4.192}, "sites": [["Th", "3f", 0.413, 0, 0], ["Pt", "1a", 0, 0, 0], ["Pt", "2d", "1/3", "2/3", 0.5], ["In", "3g", 0.7528, 0, 0.5]], "relaxed_in": "r²SCAN", "starting_structure": "a calculated one from the Open Quantum Materials Database"}, "values": {"electron_phonon_coupling_lambda": 0.38, "lambda_by_the_element_that_moves": {"Th": 0.15, "Pt": 0.15, "In": 0.08}, "three_lowest_branches_share_of_lambda_percent": 38, "most_strongly_coupled_share_of_the_zone_that_gives_half_of_lambda_percent": 35, "superconducting_temperature_K": 0.0, "superconducting_temperature_at_other_mu_star_K": {"0.10": 0.26, "0.16": 0}, "superconducting_temperature_anisotropic_K": 0.18, "sommerfeld_coefficient_with_phonon_enhancement_mJ_per_K2_per_mol_of_formula_units": 4.9, "states_of_both_spins_at_fermi_level_per_eV_per_atom": 0.51, "plasma_energy_eV": 2.6, "root_mean_square_fermi_speed_1e6_m_per_s": 0.35, "coupling_weighted_logarithmic_mean_phonon_energy_meV": 8.5, "coupling_weighted_root_mean_square_phonon_energy_meV": 10, "lambda_times_mean_square_phonon_energy_meV2": 39, "phonon_energy_below_which_half_of_lambda_lies_meV": 9.1, "highest_phonon_energy_meV": 23}, "ground_state": {"method": "r²SCAN", "program": "dft", "energy_above_hull_meV_per_atom": 0, "magnetic_order": "none"}, "notes_on_the_results": {"notes": ["The values aren't for the structure given, but for the one to which it relaxes again in PBEsol without spin–orbit coupling, where its volume is 2.9% smaller.", "The density of states is averaged over much less than 0.1 eV, and a mean over that range differs from it.", "With an eighth of the points on the mesh for the Fermi surface, λ comes out within 1%. The density of states on the mesh for the Fermi surface is 8% above the converged one, so λ is probably about as much too high. The figure that is given for the states at the Fermi level is the converged one, and not the mesh's. There were 2 runs, in which the phonons' mesh, the k-points and the Fermi surface's mesh stood for supercells of the following widths. At 12, 37 and 100 Å, the Fermi surface wasn't well resolved, and λ was 0.37. The run at 12, 37 and 150 Å gave this result. The phonons' own mesh wasn't refined. At q = (0, 0, 0.5) and q = (0.5, 0, 0.5) in the reciprocal axes of the cell that is given, where a distortion would double the primitive cell, the phonons are merely interpolated, so an instability there could be missed."]}, "run_times": {"this_property": ["PBEsol single point, 2 runs (9 atoms): 8 s (54 k-points) and 15 s (588 k-points) on 4 vCPUs (AMD EPYC).", "PBEsol relaxation (9 atoms, 225 k-points, 5 steps): 22 s on 4 vCPUs (AMD EPYC).", "PBEsol+SOC DFPT electron–phonon coupling with its ground state, Boltzmann resistivity and Eliashberg equations, 2 runs (9 atoms, 324 k-points, 12-point q-mesh): 51 min (6,144-point fine k- and q-mesh) and 75 min (20,736-point fine k- and q-mesh) on 60 vCPUs (Intel Xeon).", "Together these used 126 vCPU-hours."]}}